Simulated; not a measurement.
{"formula": "Sr2Ca2P2O", "space_group": "I4/mmm", "property": "Seebeck coefficient against doping and temperature", "of": {"carriers": "holes"}, "method": {"name": "Boltzmann equation at a constant relaxation time, on r²SCAN's bands with spin–orbit coupling", "program": "The DFT code and BoltzTraP2 26.3.1", "known_error": "In our only tests with gaps over 1 eV in r²SCAN, on three oxides and TiCoSb, whose gaps reach 2.2 eV, it fell short of all 14 measured coefficients, typically by a third."}, "notes": ["BoltzTraP2 interpolated the bands from 119 k-points that symmetry leaves distinct, and misses further points near the edges by about 1 meV.", "Each mass is that of one parabolic band with as many holes and the same conductivity or Seebeck coefficient.", "The values without an axis are for grains of all orientations side by side.", "While one sign of carrier conducts, the coefficient depends on how the relaxation time changes with energy, and not on its length. The second set of values has scattering in proportion to the density of states, which in doped crystals missed measurements by more, nearly always falling short, and sometimes had the wrong sign.", "The highest power factor is sought among the dopings of 10¹⁷ to 10²¹ per cm³ that give the coefficient the carriers' own sign, and leave the Fermi level within 0.5 eV of the gap.", "Doping only moves the Fermi level in the static crystal's bands, which is crude at 10²¹ per cm³. Phonon drag and polarons are left out, and whether the crystal can be so doped or so heated isn't calculated.", "The remaining notes are on the crystal's structure and ground state.", "The gap in r²SCAN is typically 20 to 30% too narrow, by our tests."], "caution": "Some of these results are doubtful; see the notes after them.", "structure": {"cell": {"a": 4.56, "c": 15.808}, "sites": [["Sr", "4e", 0, 0, 0.1716], ["Ca", "4c", 0, 0.5, 0], ["P", "4e", 0, 0, 0.369], ["O", "2a", 0, 0, 0]], "relaxed_in": "r²SCAN", "starting_structure": "a calculated one, made by putting other elements into a structure from the Materials Project or the Crystallography Open Database and relaxing it with the learned potential PET-OMat"}, "values": {"net_doping_per_cm3": [1e+18, 1e+19, 1e+20, 1e+21], "seebeck_coefficient_microvolt_per_K": {"300 K": [566, 370, 193, 54], "600 K": [667, 469, 275, 100], "900 K": [717, 519, 322, 139]}, "seebeck_coefficient_with_scattering_by_density_of_states_microvolt_per_K": {"300 K": [476, 282, 120, 33], "600 K": [598, 400, 213, 59], "900 K": [652, 458, 264, 86]}, "seebeck_coefficient_by_axis_microvolt_per_K": {"a": {"300 K": [561, 365, 188, 53], "600 K": [663, 465, 272, 100], "900 K": [716, 518, 322, 140]}, "c": {"300 K": [685, 485, 271, 66], "600 K": [711, 512, 310, 103], "900 K": [730, 532, 332, 126]}}, "conductivity_over_relaxation_time_1e18_per_ohm_m_s": {"300 K": [0.04, 0.39, 3.6, 29], "600 K": [0.032, 0.32, 3.1, 26], "900 K": [0.027, 0.27, 2.6, 23]}, "conductivity_over_relaxation_time_by_axis_1e18_per_ohm_m_s": {"a": {"300 K": [0.057, 0.56, 5.1, 39], "600 K": [0.044, 0.44, 4.3, 35], "900 K": [0.037, 0.37, 3.6, 31]}, "c": {"300 K": [0.0048, 0.05, 0.63, 9.0], "600 K": [0.0073, 0.074, 0.76, 7.9], "900 K": [0.0071, 0.071, 0.71, 6.5]}}, "undoped_seebeck_coefficient_microvolt_per_K": {"900 K": -384}, "undoped_seebeck_coefficient_with_scattering_by_density_of_states_microvolt_per_K": {"900 K": -808}, "undoped_seebeck_coefficient_by_axis_microvolt_per_K": {"a": {"900 K": -380}, "c": {"900 K": -418}}, "undoped_conductivity_over_relaxation_time_1e18_per_ohm_m_s": {"900 K": 0.00083}, "undoped_conductivity_over_relaxation_time_by_axis_1e18_per_ohm_m_s": {"a": {"900 K": 0.0011}, "c": {"900 K": 0.00024}}, "undoped_carriers_of_each_sign_per_cm3": {"900 K": 8000000000000000.0}, "fermi_level_below_the_valence_band_top_eV": {"300 K": [-0.1, -0.04, 0.03, 0.17], "600 K": [-0.27, -0.15, -0.03, 0.15], "900 K": [-0.46, -0.29, -0.1, 0.12]}, "conductivity_mass_in_electron_masses": {"300 K": [0.71, 0.72, 0.78, 0.98], "600 K": [0.88, 0.88, 0.91, 1.1], "900 K": [1.0, 1.0, 1.1, 1.2]}, "seebeck_mass_in_electron_masses": {"300 K": [1.8, 1.8, 1.9, 1.8], "600 K": [1.9, 1.9, 1.9, 1.8], "900 K": [1.9, 1.9, 1.9, 1.8]}, "highest_power_factor_over_relaxation_time_1e10_W_per_m_K2_s": {"300 K": 15, "600 K": 32, "900 K": 45}, "doping_at_that_power_factor_per_cm3": {"300 K": 2e+20, "600 K": 4e+20, "900 K": 6e+20}, "seebeck_coefficient_at_that_power_factor_microvolt_per_K": {"300 K": 136, "600 K": 163, "900 K": 173}, "gap_of_these_bands_eV": 1.48}, "ground_state": {"method": "r²SCAN", "program": "dft", "energy_above_hull_meV_per_atom": 0, "magnetic_order": "none"}, "notes_on_the_results": {"notes": ["The bands have a gap of 1.48 eV, against a gap of 1.51 eV without spin–orbit coupling.", "Within 0.3 eV of their top, the valence bands have maxima at the zone-boundary point k = (0, 0, 1) (one valley), at Γ (one valley, 0.04 eV lower) and at Γ (one valley, 0.10 eV lower). Here k is in the reciprocal axes of the conventional cell. Valleys with a barrier of under 15 meV between them count as one.", "The undoped values hang on the gap, and the coefficient above all on the assumption that electrons and holes have the same relaxation time. At 900 K they hold only for a perfect crystal, since a real one's defects can outnumber so few carriers. At 900 K the coefficient can be tens of μV/K off, since the sums count no state over 18 kT from the Fermi level. At 300 and 600 K the gap is too wide for the sums to give them."]}, "run_times": {"this_property": ["r²SCAN+SOC single point with band energies, 3 runs (7 atoms, 75 k-points): from 10 s (bands at 58 k-points) to 11 s (bands at 51 k-points) on 16 vCPUs (AMD EPYC), summing to 32 s.", "BoltzTraP2, band interpolation and Boltzmann transport (7 atoms, 7 bands, 119 irreducible k-points): 5 s on 4 vCPUs (Intel Xeon).", "BoltzTraP2, band interpolation and search for valleys (7 atoms, 7 bands, 119 irreducible k-points): 3 s on 4 vCPUs (Intel Xeon).", "Together these used 9.1 vCPU-minutes."]}}